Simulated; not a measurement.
{"formula": "Pt2Ge", "space_group": "P-62m", "property": "relaxed structure and ground state", "method": {"name": "PBE0", "program": "dft", "in_general": "The crystal is relaxed with density functional theory in a plane-wave PAW code, using PBE0, a hybrid functional with a quarter of exact exchange, with spin. DFT starts from a learned potential's guess (PET-MAD or PET-OMat) where that lies near the starting structure, and from the starting structure too where the guess goes far. A few collinear magnetic orders are tried wherever a moment survives, and the relaxation keeps the starting symmetry unless such an order lowers it. All this is at 0 K, for perfectly ordered crystals, without zero-point energy, spin–orbit coupling, a Hubbard U or long-range dispersion forces. Here r²SCAN relaxes each crystal first and searches its magnetic orders. PBE0 then relaxes it again on a coarser k-mesh, and its energy is corrected to the usual mesh by the change that r²SCAN shows between the two. In HSE06, where we tested it, that leaves an error of about 2 meV per atom in an insulator, and up to 20 in a metal. Where both functionals give a crystal no moments and a gap of over 0.15 eV, and r²SCAN shows that the coarser mesh displaces its structure, that is corrected in the same way."}, "notes": ["PBE0 began from r²SCAN's result, and ran on a coarser k-mesh. Its energy is corrected to the usual mesh by the change that r²SCAN shows between the two, which in a metal leaves it uncertain by 5 to 20 meV per atom."], "structure": {"cell": {"a": 6.695, "c": 3.546}, "sites": [["Pt", "3f", 0.3834, 0, 0], ["Pt", "3g", 0.7213, 0, 0.5], ["Ge", "1a", 0, 0, 0], ["Ge", "2d", "1/3", "2/3", 0.5]], "relaxed_in": "PBE0", "starting_structure": "a calculated one from the Materials Project", "before_relaxation": {"space_group": "P-62m", "cell": {"a": 6.744, "c": 3.541}, "sites": [["Pt", "3f", 0.3782, 0, 0], ["Pt", "3g", 0.7169, 0, 0.5], ["Ge", "1a", 0, 0, 0], ["Ge", "2d", "1/3", "2/3", 0.5]]}}, "values": {"volume_Å3_per_atom": 15.3, "density_g_per_cm3": 16.75, "formation_energy_eV_per_atom": -0.537, "band_gap_eV": 0.0, "magnetic_order": "none"}, "notes_on_the_results": {"notes": ["Relaxed Pt₂Ge: space group P-62m, 9 atoms in the primitive cell, 15.30 Å³ per atom, 16.75 g/cm³", "Neighbours: Pt1 has 5 Ge (1 at 2.57 and 4 at 2.74 Å) and 6 Pt (2 at 2.87 and 4 at 2.90 Å). Pt2 has 4 Ge (2 at 2.44 and 2 at 2.57 Å) and 6 Pt (2 at 2.87 and 4 at 2.90 Å). Ge1 has 9 Pt at 2.57 Å [tricapped trigonal prism]. Ge2 has 9 Pt (3 at 2.44 and 6 at 2.74 Å). The shortest Ge–Ge distance is 3.55 Å.", "Formation energy: −0.537 eV per atom, from fcc Pt (space group Fm-3m, ferromagnetic in the lowest state that our search found in PBE0, unlike the real metal) and Ge (space group Fd-3m).", "Magnetism: no moments. No lower state with moments came from a search in r²SCAN, or from a start with high spins in PBE0.", "r²SCAN had relaxed the crystal to 15.48 Å³ per atom.", "Band gap (PBE0): none, so it is a metal."]}, "run_times": {"this_calculation": ["r²SCAN single point, 6 runs (9 atoms): from 9 s (270 k-points, light settings) to 28 s (896 k-points) on 4 vCPUs, summing to 97 s.", "r²SCAN single point (9 atoms, 270 k-points, spin-polarised, light settings): 6 s on 16 vCPUs (AMD EPYC).", "r²SCAN relaxation (9 atoms, 396 k-points, 5 steps): 20 s on 4 vCPUs (Intel Xeon Platinum 8488C).", "PBE0 single point, 3 runs (9 atoms, 112 k-points): from 33 s to 5.2 min (spin-polarised) on 16 vCPUs (AMD EPYC), summing to 7.1 min.", "PBE0 relaxation (9 atoms, 112 k-points, 6 steps): 5.9 min on 16 vCPUs (AMD EPYC).", "Together these used 3.6 vCPU-hours."]}}